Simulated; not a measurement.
{"formula": "Zr3Fe2", "space_group": "P4/mmm", "property": "electric field gradients and quadrupole couplings", "method": {"name": "r²SCAN", "program": "dft", "known_error": "In our tests on 74 crystals, none a known magnet or with a U, 83 quadrupole couplings lay typically 10% from the measured ones, but small ones can be far off, and in four salts with nearly degenerate d orbitals Fe's Mössbauer splittings were mostly 1.6 to 3 times too large."}, "notes": ["The gradients are for atoms at rest. Vzz is the tensor's principal value of largest size. A coupling is the size of eQVzz/h, for the isotope's tabulated quadrupole moment Q (Stone, IAEA, INDC(NDS)-0833, 2021). A site's number counts its element's sites in the structure's order.", "The gradients are those of the magnetic state, whose order, uneven filling of the orbitals or slight distortion can give a site a gradient or an asymmetry that the structure's symmetry forbids. Where it makes a site's atoms differ, the largest is given. An NQR line leaves out the hyperfine field of that order, which would split it.", "The remaining notes are on the crystal's structure and ground state.", "r²SCAN puts the magnetic metals Cr, Fe and Co too low in energy beside many of their compounds, so one that has been made can seem unstable, most of all where that element is among its competing phases.", "r²SCAN can give a metal moments that are too large, or that the real one lacks, and can choose the wrong order."], "caution": "Some of these results are doubtful; see the notes after them.", "values": {"sites": {"Zr1": {"Vzz_1e21_V_per_m2": 1.68, "asymmetry": 0.0, "Vzz_axis": "along c", "isotope": "91Zr", "quadrupole_coupling_size_MHz": 7.14, "highest_NQR_line_MHz": 2.14}, "Zr2": {"Vzz_1e21_V_per_m2": 2.35, "asymmetry": 0.0, "Vzz_axis": "along c", "isotope": "91Zr", "quadrupole_coupling_size_MHz": 9.99, "highest_NQR_line_MHz": 3.0}, "Zr3": {"Vzz_1e21_V_per_m2": 1.99, "asymmetry": 0.0, "Vzz_axis": "along c", "isotope": "91Zr", "quadrupole_coupling_size_MHz": 8.48, "highest_NQR_line_MHz": 2.54}, "Zr4": {"Vzz_1e21_V_per_m2": 2.36, "asymmetry": 0.0, "Vzz_axis": "along c", "isotope": "91Zr", "quadrupole_coupling_size_MHz": 10.1, "highest_NQR_line_MHz": 3.02}, "Fe1": {"Vzz_1e21_V_per_m2": -1.02, "asymmetry": 0.0}, "Fe2": {"Vzz_1e21_V_per_m2": -0.62, "asymmetry": 0.0}}}, "structure": {"cell": {"a": 3.229, "c": 16.908}, "sites": [["Zr", "1a", 0, 0, 0], ["Zr", "1d", 0.5, 0.5, 0.5], ["Zr", "2g", 0, 0, 0.1853], ["Zr", "2g", 0, 0, 0.3701], ["Fe", "2h", 0.5, 0.5, 0.093], ["Fe", "2h", 0.5, 0.5, 0.28]], "relaxed_in": "r²SCAN", "starting_structure": "a guess, made by putting other elements into a known structure and scaling its cell"}, "ground_state": {"method": "r²SCAN", "program": "dft", "energy_above_hull_meV_per_atom": 112, "magnetic_order": "antiferromagnetic"}, "notes_on_the_results": {"notes": ["At Zr2, a coarser mesh of k-points changes the gradient by 5%.", "At Zr4, a coarser mesh of k-points changes the gradient by 5%.", "At Fe1 and Fe2, a coarser mesh of k-points may change the gradient by up to a quarter, or by 0.04 × 10²¹ V/m² where it is small."]}, "run_times": {"this_property": ["r²SCAN single point with electric field gradients, 2 runs (20 atoms, spin-polarised): 47 s (242 k-points) and 89 s (578 k-points) on 16 vCPUs (AMD EPYC)."]}}